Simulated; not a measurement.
{"material": "amorphous La₀.₇Nb₀.₃O₁.₈ on monolayer MoS₂", "family": "amorphous insulators on monolayer channels", "design": {"channel": "MoS2", "host": "La", "guest": "Nb", "share": 0.3, "nitrogen": 0}, "what": "one cell of amorphous La₀.₇Nb₀.₃O₁.₈", "formula": "La24Nb10O61", "method": "Quenched from the melt with the learned potential PET-MAD, which also gave the vibrations, and relaxed with its cell in r²SCAN (our DFT code). The gap with vibrations is from one snapshot, so its difference from the gap at rest is noisy. A gap is at Γ. It passes over one filled level for every 20 anions, and up to as many empty ones that are spread over fewer than ten atoms. The optical permittivity is from r²SCAN in VASP.", "check_against_measurements": {"summary": "This method failed its check, against 20 barriers for holes by photoemission on MoS₂ and WS₂ of one or more layers. A change of insulator was 1.31 eV off (root mean square), where 0.5 was allowed and predicting no change gives 1.28. The values were 1.0 eV off, and the worst, one each of TiO₂ and ZnO, 2.5 eV. Three changes of channel on silica were 0.95 eV off, against 0.57. Six conduction edges by internal photoemission were from 0.4 eV too low to 1.4 eV too high. These figures are from before hydrogen was tethered to the anions in the melt. The channel's gap, which the barrier for electrons subtracts, is unchecked, as are the density, the permittivity and the bonds.", "properties": {}}, "caveats": ["By our own rule, a cell is partly crystallised if its cations' strongest Bragg peak is over half a perfect crystal's. Glassy ones have 0.15 to 0.4 of it, and some lie between.", "The hybrid's gaps of these glasses can miss those of real films by about 2 eV either way. Silica's is 9.9 eV against a measured 8.9 (Afanas'ev and Stesmans, 2000)."], "quench_ps": 13.8, "partly_crystallised": false, "density_g_cm3": 5.998, "optical_permittivity_zz": 4.364, "gap_ev": {"r2scan": 3.94, "hse06": 4.928, "dielectric_dependent_pbe0": 5.505, "dielectric_dependent_pbe0_with_vibrations": 5.188}, "cations": {"La": {"anions_around": 7.208, "median_bond_angstrom": 2.499}, "Nb": {"anions_around": 5.6, "median_bond_angstrom": 1.977}}, "largest_force_left_ev_angstrom": 0.336, "structure_from_learned_potential": {"lattice_angstrom": [[11.443, 0.0, 0.0], [0.0, 11.443, 0.0], [0.0, 0.0, 11.443]], "sites_fractional": [["O", 0.7189, 0.7347, 0.756], ["La", 0.7108, 0.907, 0.8619], ["O", 0.5647, 0.9586, 0.4761], ["O", 0.4796, 0.8717, 0.677], ["Nb", 0.5341, 0.722, 0.0382], ["O", 0.0087, 0.9661, 0.5207], ["O", 0.5566, 0.3049, 0.1275], ["O", 0.1118, 0.3069, 0.9143], ["La", 0.9287, 0.767, 0.6679], ["O", 0.0371, 0.7787, 0.2246], ["La", 0.8783, 0.7316, 0.3669], ["La", 0.576, 0.2423, 0.3606], ["La", 0.6025, 0.7415, 0.5537], ["O", 0.5652, 0.4357, 0.4214], ["O", 0.6761, 0.6419, 0.364], ["La", 0.6724, 0.2277, 0.7448], ["O", 0.3781, 0.3808, 0.7841], ["La", 0.8883, 0.7196, 0.0798], ["Nb", 0.9695, 0.2289, 0.7708], ["O", 0.0419, 0.7122, 0.9616], ["O", 0.2379, 0.6033, 0.3093], ["O", 0.3253, 0.0521, 0.6165], ["O", 0.9881, 0.12, 0.1895], ["O", 0.7332, 0.3839, 0.2709], ["La", 0.2876, 0.2001, 0.7648], ["O", 0.1171, 0.3768, 0.3716], ["Nb", 0.5432, 0.1686, 0.045], ["Nb", 0.7279, 0.485, 0.4239], ["La", 0.9169, 0.2973, 0.3099], ["O", 0.8177, 0.3551, 0.4934], ["O", 0.0214, 0.6833, 0.5033], ["O", 0.9216, 0.3131, 0.0936], ["O", 0.4643, 0.634, 0.9102], ["La", 0.414, 0.9235, 0.3389], ["La", 0.462, 0.569, 0.2932], ["O", 0.1109, 0.0872, 0.7246], ["La", 0.741, 0.4089, 0.0673], ["O", 0.0803, 0.5283, 0.1389], ["O", 0.2304, 0.9129, 0.4491], ["La", 0.0445, 0.9419, 0.9014], ["O", 0.7612, 0.149, 0.3347], ["O", 0.4096, 0.61, 0.6409], ["O", 0.9416, 0.5689, 0.7306], ["O", 0.6864, 0.7762, 0.0426], ["Nb", 0.1918, 0.4501, 0.2304], ["La", 0.8018, 0.0398, 0.159], ["O", 0.1652, 0.2983, 0.1509], ["O", 0.3795, 0.1519, 0.3812], ["O", 0.5281, 0.055, 0.1608], ["O", 0.6745, 0.1263, 0.9579], ["O", 0.3368, 0.3766, 0.3212], ["Nb", 0.0607, 0.2175, 0.0469], ["O", 0.1969, 0.5199, 0.5629], ["La", 0.4354, 0.4388, 0.9742], ["La", 0.2267, 0.706, 0.4828], ["O", 0.8405, 0.5538, 0.9685], ["O", 0.4844, 0.1373, 0.7568], ["O", 0.4881, 0.8619, 0.9424], ["O", 0.4377, 0.7634, 0.1642], ["O", 0.2316, 0.5688, 0.8004], ["O", 0.2394, 0.8464, 0.9473], ["O", 0.4006, 0.1884, 0.9724], ["O", 0.5685, 0.5642, 0.1035], ["La", 0.7874, 0.029, 0.5085], ["La", 0.3363, 0.9837, 0.0429], ["O", 0.0716, 0.3303, 0.6899], ["La", 0.197, 0.7155, 0.1222], ["La", 0.0383, 0.5077, 0.8979], ["La", 0.9959, 0.4727, 0.5502], ["O", 0.9562, 0.1398, 0.9182], ["La", 0.7396, 0.5396, 0.7841], ["O", 0.6219, 0.3865, 0.8914], ["O", 0.1583, 0.0813, 0.0159], ["O", 0.4303, 0.7376, 0.418], ["Nb", 0.156, 0.9885, 0.5898], ["O", 0.893, 0.9217, 0.7771], ["O", 0.3056, 0.3153, 0.577], ["Nb", 0.2652, 0.2613, 0.4279], ["O", 0.5948, 0.1743, 0.5532], ["O", 0.8617, 0.9291, 0.305], ["O", 0.8783, 0.9115, 0.0211], ["O", 0.7885, 0.8241, 0.5261], ["O", 0.3174, 0.5096, 0.1235], ["O", 0.6652, 0.0159, 0.6942], ["La", 0.3514, 0.7679, 0.7982], ["O", 0.2512, 0.9138, 0.2058], ["O", 0.8888, 0.5258, 0.3651], ["La", 0.0774, 0.9749, 0.3045], ["O", 0.1654, 0.8473, 0.6751], ["O", 0.8595, 0.3426, 0.8162], ["Nb", 0.308, 0.4908, 0.6788], ["O", 0.8643, 0.1618, 0.6674], ["O", 0.7283, 0.56, 0.5776], ["Nb", 0.5043, 0.0313, 0.6256], ["O", 0.1447, 0.1481, 0.4423]]}, "structure_after_r2scan": {"lattice_angstrom": [[10.895, -0.0, 0.701], [-0.0, 11.911, -0.076], [0.701, -0.076, 11.223]], "sites_fractional": [["O", 0.7166, 0.7198, 0.9048], ["La", 0.695, 0.9268, 0.8797], ["O", 0.5485, 0.9516, 0.4527], ["O", 0.4021, 0.845, 0.6421], ["Nb", 0.555, 0.7132, 0.0361], ["O", 0.0105, 0.0075, 0.4904], ["O", 0.6606, 0.2325, 0.1782], ["O", 0.1782, 0.3294, 0.9166], ["La", 0.9104, 0.7396, 0.678], ["O", 0.027, 0.7849, 0.2118], ["La", 0.9322, 0.6782, 0.3673], ["La", 0.6031, 0.2508, 0.4052], ["La", 0.607, 0.7538, 0.5329], ["O", 0.5235, 0.4521, 0.477], ["O", 0.7009, 0.6158, 0.3901], ["La", 0.6171, 0.2343, 0.7432], ["O", 0.4286, 0.3664, 0.7403], ["La", 0.8574, 0.7352, 0.0683], ["Nb", 0.9219, 0.2222, 0.7722], ["O", 0.0466, 0.7, 0.9607], ["O", 0.2129, 0.624, 0.2913], ["O", 0.3127, 0.0636, 0.5838], ["O", 0.0028, 0.1263, 0.1633], ["O", 0.7469, 0.3943, 0.3342], ["La", 0.2553, 0.2161, 0.7375], ["O", 0.1271, 0.3995, 0.3815], ["Nb", 0.561, 0.1952, 0.0546], ["Nb", 0.73, 0.4868, 0.4949], ["La", 0.9521, 0.2986, 0.3189], ["O", 0.6888, 0.3579, 0.5881], ["O", 0.0535, 0.6699, 0.5206], ["O", 0.9411, 0.3297, 0.0696], ["O", 0.4857, 0.5988, 0.9215], ["La", 0.4443, 0.9059, 0.2722], ["La", 0.4688, 0.5679, 0.3056], ["O", 0.0851, 0.094, 0.7023], ["La", 0.7483, 0.4178, 0.1212], ["O", 0.0, 0.511, 0.2265], ["O", 0.2353, 0.9149, 0.4219], ["La", 0.045, 0.9567, 0.8735], ["O", 0.7981, 0.1622, 0.3704], ["O", 0.4739, 0.6132, 0.6526], ["O", 0.9454, 0.5561, 0.7466], ["O", 0.64, 0.8294, 0.1147], ["Nb", 0.1709, 0.4876, 0.2272], ["La", 0.7946, 0.0499, 0.171], ["O", 0.1526, 0.3105, 0.1607], ["O", 0.4149, 0.2039, 0.3286], ["O", 0.5227, 0.047, 0.1187], ["O", 0.6587, 0.1307, 0.9234], ["O", 0.3389, 0.4124, 0.2546], ["Nb", 0.0818, 0.2331, 0.0378], ["O", 0.2994, 0.5432, 0.4988], ["La", 0.3812, 0.4131, 0.963], ["La", 0.2572, 0.7378, 0.5086], ["O", 0.847, 0.5416, 0.9889], ["O", 0.437, 0.0864, 0.7709], ["O", 0.4878, 0.8315, 0.9284], ["O", 0.4146, 0.7233, 0.1529], ["O", 0.2459, 0.5348, 0.7352], ["O", 0.2341, 0.8635, 0.9137], ["O", 0.4021, 0.2171, 0.0094], ["O", 0.6196, 0.5899, 0.1238], ["La", 0.7904, 0.0081, 0.5103], ["La", 0.3565, 0.0088, 0.9779], ["O", 0.0532, 0.3173, 0.7108], ["La", 0.2024, 0.7437, 0.0952], ["La", 0.0492, 0.5064, 0.9104], ["La", 0.0845, 0.4764, 0.5825], ["O", 0.9508, 0.1576, 0.9159], ["La", 0.7233, 0.5287, 0.829], ["O", 0.5902, 0.3579, 0.9912], ["O", 0.1766, 0.1077, 0.9472], ["O", 0.4525, 0.7385, 0.3946], ["Nb", 0.1499, 0.9944, 0.5699], ["O", 0.8775, 0.9086, 0.7665], ["O", 0.2897, 0.3227, 0.5413], ["Nb", 0.273, 0.2836, 0.3767], ["O", 0.5857, 0.1326, 0.573], ["O", 0.8572, 0.9432, 0.3033], ["O", 0.8701, 0.924, 0.0129], ["O", 0.82, 0.8006, 0.5128], ["O", 0.2222, 0.5318, 0.06], ["O", 0.6223, 0.9268, 0.6768], ["La", 0.3604, 0.725, 0.8099], ["O", 0.27, 0.9285, 0.1632], ["O", 0.9024, 0.4768, 0.4743], ["La", 0.0806, 0.9828, 0.282], ["O", 0.1303, 0.8643, 0.6589], ["O", 0.8048, 0.3331, 0.8178], ["Nb", 0.3931, 0.4822, 0.6172], ["O", 0.8206, 0.1429, 0.6789], ["O", 0.727, 0.5971, 0.6274], ["Nb", 0.4783, 0.9976, 0.619], ["O", 0.1517, 0.1765, 0.3735]]}, "run_times": ["r²SCAN and HSE06 on the channel in our DFT code, 2 runs (3 to 12 atoms): 8 to 30 s each on 16 vCPUs (AMD EPYC, Intel Xeon).", "melt, quench and vibrations of the glass with PET-MAD, 6 runs (95 atoms): 1,487 to 1,831 s each on 4 vCPUs (AMD EPYC, Intel Xeon).", "r²SCAN relaxation of the glass in our DFT code, 6 runs (95 atoms): 283 to 873 s each on 16 vCPUs (AMD EPYC, Intel Xeon).", "levels of the glass in our DFT code, once with HSE06 and twice with dielectric-dependent PBE0, 6 runs (95 atoms): 254 to 528 s each on 16 vCPUs (AMD EPYC, Intel Xeon).", "melt and quench of the film with PET-MAD, 16 runs (113 atoms): 694 to 1,954 s each on 4 vCPUs (AMD EPYC, Intel Xeon).", "relaxation of the sheet on the film with PET-MAD and D3, 16 runs (149 atoms): 241 to 1,990 s each on 4 vCPUs (AMD EPYC, Intel Xeon).", "r²SCAN+rVV10 relaxation of the stack in our DFT code, 16 runs (149 atoms): 72 to 165 s each on 16 vCPUs (AMD EPYC)."]}